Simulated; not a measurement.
{"material": "amorphous Al₈₇Si₁₃ oxide", "nominal_atomic_percent": {"Al": 33.92, "O": 61.01, "Si": 5.07}, "how_its_cells_were_made": "The learned potential PET-MAD-S 1.6 cooled 6 melts of about 100 atoms (starting temperature 3000 to 3500 K) at 66 to 77 K/ps, with its pressure corrected to DFT's, to 45% of their starting temperature, and then to 300 K in a few ps. VASP, in r²SCAN+rVV10 without spin, then relaxed each glass's atoms and volume at 0 K. Springs kept the hot anions from pairing. So fast a quench leaves more disorder than a real glass has, and the composition may really crystallise or unmix.", "cell": "Number 3 of 6. One cell's values scatter about the glass's.", "atoms_in_the_cell": {"Al": 34, "O": 61, "Si": 5}, "structure": {"method": "A learned potential's quench, last relaxed in r²SCAN+rVV10 by our DFT code.", "cubic_cell_side_angstrom": 10.406, "positions_angstrom": {"Al": [[7.29, 1.28, 0.06], [10.3, 7.83, 2.32], [7.63, 2.77, 2.42], [1.39, 2.73, 3.37], [1.32, 3.64, 6.21], [4.1, 1.88, 0.03], [9.87, 7.22, 4.97], [4.35, 7.28, 8.48], [1.79, 1.18, 0.9], [8.69, 4.19, 5.37], [2.98, 7.52, 1.24], [8.16, 10.18, 8.08], [3.19, 10.39, 7.65], [7.16, 7.69, 8.6], [9.67, 0.43, 2.45], [9.4, 5.5, 8.38], [2.17, 8.49, 4.22], [5.31, 9.47, 9.8], [8.01, 5.91, 0.79], [8.4, 1.42, 5.2], [5.45, 6.86, 0.95], [4.76, 3.02, 2.97], [4.18, 9.82, 2.23], [1.3, 3.39, 9.17], [3.01, 1.13, 4.8], [7.2, 8.04, 3.25], [0.46, 0.59, 8.62], [0.38, 8.89, 10.29], [6.15, 3.71, 5.65], [8.81, 2.68, 7.84], [0.34, 0.01, 5.65], [3.94, 2.55, 7.69], [9.9, 8.16, 7.52], [1.82, 6.45, 8.9]], "O": [[4.1, 6.32, 1.83], [5.59, 0.74, 0.03], [7.67, 2.82, 6.26], [9.65, 6.28, 1.68], [2.03, 5.07, 5.5], [9.28, 0.79, 6.73], [6.26, 9.52, 2.81], [4.65, 5.8, 5.46], [8.41, 4.16, 8.65], [4.88, 3.25, 9.3], [6.97, 2.92, 0.59], [1.85, 10.18, 4.65], [3.15, 6.96, 9.87], [8.9, 8.02, 3.61], [3.1, 6.27, 7.59], [1.34, 2.23, 5.1], [0.77, 1.42, 2.29], [6.9, 0.51, 5.08], [3.17, 2.51, 3.54], [1.22, 7.77, 1.0], [9.99, 3.73, 6.52], [9.69, 9.7, 8.91], [5.92, 3.86, 3.92], [4.58, 3.33, 1.26], [2.26, 3.3, 7.68], [0.71, 7.79, 8.79], [2.19, 2.69, 0.1], [4.38, 0.21, 3.92], [1.28, 0.03, 10.11], [3.73, 1.1, 6.4], [6.47, 7.57, 4.73], [8.57, 2.85, 4.0], [2.92, 7.69, 5.54], [8.15, 8.52, 7.34], [7.16, 5.22, 5.83], [4.55, 8.76, 0.86], [4.84, 3.46, 6.61], [6.29, 5.3, 0.33], [5.69, 7.44, 9.65], [3.56, 1.21, 8.85], [4.16, 9.09, 8.36], [8.38, 1.25, 1.58], [9.71, 6.47, 6.87], [8.36, 4.39, 1.97], [3.42, 0.78, 1.35], [10.41, 8.69, 5.92], [8.42, 6.65, 9.5], [2.97, 8.66, 2.7], [0.7, 5.08, 9.07], [7.04, 7.15, 1.73], [7.0, 9.43, 9.25], [1.43, 0.06, 7.28], [9.85, 9.36, 1.47], [0.62, 4.14, 2.73], [9.59, 0.42, 4.23], [9.4, 5.47, 4.29], [10.4, 2.25, 8.8], [7.87, 1.4, 8.79], [6.09, 1.71, 2.82], [5.89, 7.03, 7.34], [0.84, 7.42, 3.77]], "Si": [[5.7, 3.83, 0.15], [3.13, 6.15, 5.92], [6.01, 0.39, 3.79], [6.08, 6.48, 5.8], [9.7, 5.0, 2.73]]}}, "density": {"method": "The volume that VASP's r²SCAN+rVV10 gave after the learned potential's quench.", "known_error": "It was 4% from the measured density (root mean square) in 45 oxide glasses and dense films.", "g_per_cm3": 3.0}, "thermal_conductivity": {"method": "Calculated by the harmonic theory of Allen and Feldman, in r²SCAN+rVV10 without spin, by our plane-wave PAW DFT code. That relaxed the cell's atoms again at its volume, to 0.003 eV/Å, and found its force constants by perturbation theory, at 500 eV and Γ. They were interpolated to 4×4×4 wavevectors, with the long-ranged forces of the Born charges. A mode's diffusivity sums its couplings to the others by the heat flux, and we gave that sum's delta function a Gaussian's standard deviation of 1.5 meV, which is four spacings of the lower half of the modes. The modes have Bose–Einstein statistics, and the structure is frozen at every temperature. Anharmonicity, the long free paths of sound waves, any electrons' heat and a film's interfaces are left out.", "known_error": "It usually reads low, and it failed its check on films. For about 55 bulk oxide glasses at room temperature, it gave a median 0.8 of the measured value, and 0.65 to 1.1 for eight in ten. About a quarter of those were measured as diffusivities, which we multiplied by our own heat capacities. For 19 oxide and nitride films the median was 0.8 too, but that range was 0.5 to 1.6, and it predicted the changes between one laboratory's films no better than assuming none. In–Zn and In–Ga–Zn oxides read 0.45 to 0.75, and no oxide of Hf or Zr could be checked. Other temperatures are nearly unchecked, and the cold values can be much lower still, as Si₃N₄'s was at 100 K.", "at_300_k_w_per_m_k": 1.39, "along_x_y_and_z_at_300_k_w_per_m_k": [1.4, 1.37, 1.39], "by_temperature_w_per_m_k": {"100 K": 0.54, "150 K": 0.848, "200 K": 1.08, "250 K": 1.26, "300 K": 1.39, "400 K": 1.55, "500 K": 1.64, "600 K": 1.7}}, "dielectric_response": {"method": "Perturbation theory in r²SCAN+rVV10 by our DFT code, on a shifted 2×2×2 mesh, with the ions' part from the harmonic modes at Γ. One soft mode can dominate that part in a cell.", "known_error": "These weren't themselves checked against measurements. In 356 oxide cells both constants were a median 2% above those of a method in VASP, whose static constant erred by about 25% against measured oxides. That one was 1.6 to 1.8 times too high for five of nine films with much La or Zr, and only 0.4 to 0.6 of the four highest measured constants, those of Nb₂O₅, SrTa₂O₆, LaLuO₃ and a bismuth borate.", "electronic_dielectric_constant": 2.7, "static_dielectric_constant": 7.6, "mean_born_charges_e": {"Al": 2.75, "O": -1.79, "Si": 3.16}}, "run_times": ["r²SCAN+rVV10 relaxation, perturbation theory with a field and Allen–Feldman sums in our DFT code (100 atoms): 259 s on 16 vCPUs (AMD EPYC)."]}